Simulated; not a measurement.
{"series": "added N (1/8 for each (1×1) cell), on bare B2 (110) faces of the class: metal", "what_changes": "the material, and with it the slab's cell and thickness", "about": "These values are gathered from the members' own records, and the series may have further members that aren't given here. A pair of members is compared in the methods that have both. The methods disagree on it if two put it in opposite orders, each by more than any stated margin, and it's otherwise too close to tell if one is within that margin. Signs are counted likewise. A percentage is null where the mean size is within the margin. Agreement between methods doesn't show that they're right.", "quantities": [{"quantity": "the mean energy of 1/2 N₂(g) → N(surface), in eV", "methods_and_checks": ["r²SCAN+rVV10, on the lowest structures that a search on learned potentials and DFT's relaxations found. A mean or a change counts from the starting surface. RPBE and rev-vdW-DF2 are single points on the r²SCAN+rVV10 structures and lattice, and of those only rev-vdW-DF2 has dispersion. The cell keeps the untreated lattice, so a modified layer can be strained. Energies have no zero-point, thermal or spin–orbit terms, and none is a barrier. Against measurements, r²SCAN+rVV10 overbound atoms on metals by a mean 12% of their bonds (28% for halogens), where RPBE erred by 5%, and its shifts of levels were off by 38%. Both missed our marks."], "members": [{"member": "bare NiAl(110), at 1.1 per nm²", "note": "The added atoms lie on the surface, and break none of its back bonds.", "r²SCAN+rVV10": -0.53, "RPBE": 0.2, "rev-vdW-DF2": -0.37}, {"member": "bare RuAl(110), at 1.0 per nm²", "note": "The added atoms lie on the surface, and break none of its back bonds. Its own record lists a doubt.", "r²SCAN+rVV10": -0.98, "RPBE": -0.41, "rev-vdW-DF2": -0.86}], "agreement": {"margin": 0.03, "all methods": {"on_each_member's_sign": {"agree": 1, "disagree": 1}, "on_each_pair's_order": {"agree": 1, "disagree": 0}}, "RPBE against r²SCAN+rVV10": {"on_each_member's_sign": {"agree": 1, "disagree": 1}, "on_each_pair's_order": {"agree": 1, "disagree": 0}, "mean_difference": 0.65, "mean_absolute_difference_as_percent_of_the_mean_size": 86.1, "mean_absolute_difference_in_changes_between_members_as_percent_of_their_mean_size": 35.6}, "rev-vdW-DF2 against r²SCAN+rVV10": {"on_each_member's_sign": {"agree": 2, "disagree": 0}, "on_each_pair's_order": {"agree": 1, "disagree": 0}, "mean_difference": 0.14, "mean_absolute_difference_as_percent_of_the_mean_size": 18.5, "mean_absolute_difference_in_changes_between_members_as_percent_of_their_mean_size": 8.9}}}, {"quantity": "the change of the work function, in eV", "methods_and_checks": ["r²SCAN+rVV10, on the lowest structures that a search on learned potentials and DFT's relaxations found. A mean or a change counts from the starting surface. RPBE and rev-vdW-DF2 are single points on the r²SCAN+rVV10 structures and lattice, and of those only rev-vdW-DF2 has dispersion. The cell keeps the untreated lattice, so a modified layer can be strained. Energies have no zero-point, thermal or spin–orbit terms, and none is a barrier. Against measurements, r²SCAN+rVV10 overbound atoms on metals by a mean 12% of their bonds (28% for halogens), where RPBE erred by 5%, and its shifts of levels were off by 38%. Both missed our marks."], "members": [{"member": "bare NiAl(110), at 1.1 per nm²", "r²SCAN+rVV10": -0.11, "RPBE": -0.1, "rev-vdW-DF2": -0.09}, {"member": "bare RuAl(110), at 1.0 per nm²", "note": "Its own record lists a doubt.", "r²SCAN+rVV10": 0.11, "RPBE": 0.12, "rev-vdW-DF2": 0.12}], "agreement": {"margin": 0.03, "all methods": {"on_each_member's_sign": {"agree": 2, "disagree": 0}, "on_each_pair's_order": {"agree": 1, "disagree": 0}}, "RPBE against r²SCAN+rVV10": {"on_each_member's_sign": {"agree": 2, "disagree": 0}, "on_each_pair's_order": {"agree": 1, "disagree": 0}, "mean_difference": 0.01, "mean_absolute_difference_as_percent_of_the_mean_size": 9.1, "mean_absolute_difference_in_changes_between_members_as_percent_of_their_mean_size": 0.0}, "rev-vdW-DF2 against r²SCAN+rVV10": {"on_each_member's_sign": {"agree": 2, "disagree": 0}, "on_each_pair's_order": {"agree": 1, "disagree": 0}, "mean_difference": 0.015, "mean_absolute_difference_as_percent_of_the_mean_size": 13.6, "mean_absolute_difference_in_changes_between_members_as_percent_of_their_mean_size": 4.5}}}]}